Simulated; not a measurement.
{"subject": "ZnO with La on 1.39% of the Zn sites (5.9×10²⁰ cm⁻³)", "series": ["Dopants on 1.39% of the Zn sites of ZnO (5.9×10²⁰ cm⁻³)", "La on Zn in ZnO"], "host": {"name": "ZnO", "space_group": "P6_3mc", "conventional_vectors_ang": {"a": [3.235, 0.0, 0.0], "b": [-1.618, 2.802, 0.0], "c": [0.0, 0.0, 5.212]}, "about": "Its lattice was relaxed beforehand in our DFT code, with r²SCAN.", "conduction_edge_at": "Γ", "valence_edge_at": "Γ"}, "cell": {"about": "One neutral dopant in a periodic cell with the undoped lattice, so the dopants form an ordered array, all of them substitutional, with no pairs, clusters or compensating defects. It doesn't show whether so much can be dissolved, or how much of it would be active in a real sample. In particular, one neutral dopant can't form a negative DX centre by taking another's electron.", "formula": "Zn71O72La", "nearest_dopants_apart_ang": 11.2, "vectors_ang": [[-9.706, -5.604, 0.0], [-9.706, 5.604, 0.0], [0.0, 0.0, -15.635]]}, "structure": {"method": "r²SCAN in VASP 6.6.1 (our patched build), on a k-mesh of 3×3×3, through Γ, with our own optimiser. PBEsol first relaxed 6 starts with no symmetry in a cell of 72 atoms: the dopant on its site, with its neighbours moved out or in, with a bond broken in either of two ways, and shaken. r²SCAN then relaxed the lowest few there, each with the symmetry that it nearly had, and the best once more with no symmetry and a bond stretched. The lowest, and up to three others that might be lower at this concentration, were then relaxed in this cell. A form with less symmetry is taken only if it's lower by about 0.03 eV. In r²SCAN, a dopant whose valence differs from the replaced atom's began with a moment, and unless one is given lost it, or was lower without it. A hybrid's own relaxation, which wasn't run, might trap a carrier that this leaves free.", "site": "Zn site, beside 4 O", "point_group": "3m", "keeps_the_site's_symmetry": true, "dopant's_move_ang": 0.07, "bonds_ang": ["O 2.254", "O 2.254", "O 2.254", "O 2.286"], "the_replaced_atom's_bonds_ang": ["O 1.971", "O 1.971", "O 1.971", "O 1.978"], "atoms_near_the_dopant_ang": ["La 0.000 0.000 0.000", "O -1.865 -1.077 -0.664", "O 0.000 2.154 -0.664", "O 1.865 -1.077 -0.664", "O 0.000 0.000 2.286", "O 0.000 0.000 -3.012", "Zn -1.707 -0.985 -2.651", "Zn 0.000 1.971 -2.651", "Zn 1.707 -0.985 -2.651", "Zn -3.364 -0.020 0.065", "Zn 1.699 -2.903 0.065", "Zn -1.699 -2.903 0.065", "Zn 1.664 2.923 0.065", "Zn -1.664 2.923 0.065", "Zn 3.364 -0.020 0.065", "Zn -1.670 -0.964 2.780", "Zn 0.000 1.929 2.780", "Zn 1.670 -0.964 2.780", "O 0.000 -3.680 -0.559", "O 3.187 1.840 -0.559", "O -3.187 1.840 -0.559", "O -3.224 -0.007 2.035", "O 1.618 -2.788 2.035", "O -1.618 -2.788 2.035", "O 1.606 2.796 2.035", "O -1.606 2.796 2.035", "O 3.224 -0.007 2.035"]}, "lattice_strain": {"method": "r²SCAN in VASP 6.6.1 (our patched build): the doped cell's stress, less the undoped cell's and corrected for the plane waves' cutoff and the forces left on its atoms, over the host's stiffness. This is the strain that would free the cell, to first order, averaged over the dopant's orientations. It includes the free carriers' own effect. The bands below are at the undoped lattice, and the gap's further change is the undoped host's under this strain, in r²SCAN.", "known_error": "Against measured lattices, for 17 dopants in Si, Ge, diamond, GaAs, GaSb and two oxides, the median error in the strain over the dopants' density was 0.25 Å³, or 9%, with every sign right, which passed our check. In those oxides, Nb's in SrTiO₃ was 1% too large, and Sn's in In₂O₃ 37% too small. It has no layered host.", "mean_linear_strain_percent": 0.336, "by_axis_percent": {"across c": 0.358, "along c": 0.292}, "linear_strain_over_the_dopants'_density_ang3": 5.72, "gap's_further_change_eV": -0.014}, "bands": {"method": "Each method is a self-consistent run in VASP 6.6.1 (our patched build) on the structure above, with a Gaussian smearing of 0.08 eV and no spin–orbit coupling. Our own script unfolds its orbitals by projecting them on the host's Bloch states. A doped cell's band edge is where most of the weight of the host's edge state has gone, so the dopant's own states may lie in the gap beyond it. Where the dopant splits degenerate states, an edge or valley is the mean of those that fold onto one k-point of the cell. Changes are from the same cell with no dopant, and an edge's own shift is against the mean potential at the cores of the host's atoms beyond the dopant's neighbours. A share on an atom is that of the weight within all the atoms' spheres. Carriers count as free where over half of their orbital (or 35%, if that gives a whole number of them) lies on the host's few states nearest the edge, or nearly all on its nearest dozen, and the edge itself holds some. Two filled orbitals that share one such state evenly count as one. The plane waves reach 430 eV, with the PAW files La_GW, O_GW and Zn_GW. The undoped host's Fermi surface for that many carriers comes from fine k-meshes of its primitive cell, in the same method, at 0 K, and gives the rigid bands' values. The unfolded band's shift and slope at one pair of k-points then give the values with the dopant, and those with the same carriers in a uniform background in its place. Those points lie away from the array's Bragg planes, on HSE06's surface for the nearest of 0.5, 1, 2 or 3 carriers in the cell. An ordered array also slows an orbital just by mixing in the host's states that it folds nearby, as a random alloy wouldn't. So the slope is divided by that which the same mixture of up to 14 of the nearest would have in the rigid bands. The Fermi level and the edges keep the array's repulsion between those states, except among nearly level ones, whose mean is taken. The optical mass is ne²/ε₀ωp², with ωp unscreened, so a measured plasma edge lies lower by about √ε∞. It has no enhancement by phonons. None of these functionals has the carriers' dynamical screening, which narrows a real doped crystal's gap, and only the hybrid has part of their exchange. The absorption edge is the lowest vertical transition that the carriers don't block, whether or not it's allowed, with no excitons or band tails. The band that holds no carriers is taken to shift as its edge does. The array folds host states near the conduction edge onto each other, and the dopant's self-consistent potential mixes them. The scattering potential is the root-mean-square matrix element between those that first become nearly level, about 0.54 eV from the edge and 0.40 Å⁻¹ apart, times the cell's volume. Where a second band is nearly level at the same wavevector, the mean includes the element with it too, which may be zero by symmetry. In the Born approximation the rate of scattering between them goes as its square. It isn't a mobility, and says nothing of scattering between other states. It's left out where the dopant mixes them strongly with further levels. Levels are from the doped cell's valence edge, and their ranges are over the k-points that were run. The dopant's own are the states with over a quarter of their weight on it, within the energies that were looked at.", "known_error": "The masses missed our check against measured plasma energies: for 10 pairs of host and dopant, HSE06's median error was 32%, and the meta-GGAs' 19 to 34%. In HSE06, Mo in In₂O₃ got no mass, and counts as a miss. P in Ge was within 1%, Sn in In₂O₃ about 10% too light, C in GaAs 45% too heavy, and Nb in SrTiO₃ 65% too light. Two labs' masses for Al in ZnO themselves differ by a factor of 1.8. The rise of the absorption edge, or of the Fermi level over the valence edge, missed our check: for 10 donors in oxides and GaN, HSE06's was always above the measured one, by a median of 0.24 eV, or 82%, and the meta-GGAs' by 0.23 to 0.29 eV. It had the right order in 39 of the 41 pairs of one lab's samples that differ by over 0.05 eV. The gap's narrowing by carriers missed our check: for Si in β-Ga₂O₃ and Zn in GaAs, HSE06 gave only about 12% of that inferred from measurements, and the meta-GGAs about 5%. In our tests on F in ZnO and Al in Si, a cutoff of 620 eV with finer grids moved the meta-GGAs' change of gap, Fermi level and mass by at most 1%. For Al in 54 atoms of Si, a finer k-mesh moved HSE06's by 3%, 1% and under 1%. The array's shape matters. For 147 dopants in two shapes of cell, scaled to one concentration, r²SCAN's change of gap differed by a median of 0.012 eV (28% of it), and for one in ten by over 0.04 eV, or more than its own size. Between two shapes of cell, for 120 donors and acceptors in r²SCAN, the dopant's effect on the Fermi level differed by a median of 0.006 eV (2% of its depth), and for one in ten by over 0.04 eV (9%). Its effect on the mass differed by under 4% of the mass for nine in ten.", "r²SCAN, a meta-GGA": {"k_mesh": "3×3×3, through Γ", "spin": "It was run without spin.", "outcome": "Each dopant gives 1 free electron to the host's conduction band, or 5.9×10²⁰ cm⁻³.", "undoped_gap_eV": 1.232, "gap_change_eV": 0.032, "conduction_edge": {"shift_eV": 0.026, "weight_kept_percent": 96, "on_the_dopant_percent": 0.5}, "valence_edge": {"shift_eV": -0.006, "weight_kept_percent": 95, "on_the_dopant_percent": 0.0, "split_between": [{"shift_eV": -0.25, "weight_percent": 10}, {"shift_eV": 0.023, "weight_percent": 85}]}, "free_electrons": {"with_the_dopant": {"fermi_level_above_the_conduction_edge_eV": 0.852, "fermi_level_above_the_valence_edge_eV": 2.117, "absorption_edge's_rise_eV": 0.971, "optical_mass_in_electron_masses": 0.398, "unscreened_plasma_energy_eV": 1.43}, "undoped_in_a_uniform_background": {"gap_change_eV": -0.012, "fermi_level_above_the_conduction_edge_eV": 0.872, "absorption_edge's_rise_eV": 0.946, "optical_mass_in_electron_masses": 0.395, "unscreened_plasma_energy_eV": 1.43}, "undoped_with_rigid_bands": {"fermi_level_above_the_conduction_edge_eV": 0.869, "absorption_edge's_rise_eV": 0.955, "optical_mass_in_electron_masses": 0.395, "optical_mass_by_axis": {"across c": 0.401, "along c": 0.384}, "unscreened_plasma_energy_eV": 1.43, "states_at_the_fermi_level_per_eV_cm3": 1.4e+21}, "rigid_bands'_change_with_spin_orbit_coupling": {"fermi_level's_depth_eV": 0.0, "optical_mass_percent": 0}}, "band_at_the_fermi_surface": {"slope_over_the_undoped_band's": 0.99, "with_only_the_seven_nearest_put_down_to_the_array": 0.99, "with_the_array's_own_slowing": 0.99, "weight_kept_percent": 97, "on_the_dopant_percent": 0.6, "mostly_in_its_shell": "f", "on_the_replaced_atom_when_undoped_percent": 0.6}, "scattering_potential_for_electrons_eV_ang3": 47.0}, "TASK, a meta-GGA made for band gaps": {"k_mesh": "3×3×3, through Γ", "spin": "It was run without spin.", "outcome": "Each dopant gives 1 free electron to the host's conduction band, or 5.9×10²⁰ cm⁻³.", "undoped_gap_eV": 2.066, "gap_change_eV": 0.01, "conduction_edge": {"shift_eV": 0.006, "weight_kept_percent": 97, "on_the_dopant_percent": 0.6}, "valence_edge": {"shift_eV": -0.004, "weight_kept_percent": 95, "on_the_dopant_percent": 0.0, "split_between": [{"shift_eV": -0.257, "weight_percent": 10}, {"shift_eV": 0.026, "weight_percent": 85}]}, "free_electrons": {"with_the_dopant": {"fermi_level_above_the_conduction_edge_eV": 0.777, "fermi_level_above_the_valence_edge_eV": 2.853, "absorption_edge's_rise_eV": 0.876, "optical_mass_in_electron_masses": 0.4, "unscreened_plasma_energy_eV": 1.42}, "undoped_in_a_uniform_background": {"gap_change_eV": -0.029, "fermi_level_above_the_conduction_edge_eV": 0.793, "absorption_edge's_rise_eV": 0.852, "optical_mass_in_electron_masses": 0.397, "unscreened_plasma_energy_eV": 1.43}, "undoped_with_rigid_bands": {"fermi_level_above_the_conduction_edge_eV": 0.789, "absorption_edge's_rise_eV": 0.877, "optical_mass_in_electron_masses": 0.398, "optical_mass_by_axis": {"across c": 0.404, "along c": 0.386}, "unscreened_plasma_energy_eV": 1.43, "states_at_the_fermi_level_per_eV_cm3": 1.4e+21}}, "band_at_the_fermi_surface": {"slope_over_the_undoped_band's": 0.99, "with_only_the_seven_nearest_put_down_to_the_array": 0.99, "with_the_array's_own_slowing": 0.99, "weight_kept_percent": 97, "on_the_dopant_percent": 0.7, "mostly_in_its_shell": "f", "on_the_replaced_atom_when_undoped_percent": 0.7}, "scattering_potential_for_electrons_eV_ang3": 61.0, "dopant's_own_levels": [{"shell": "f", "lies": "in the conduction band", "mean_eV": 5.5, "range_eV": [5.03, 5.92], "filled_percent": 0, "on_the_dopant_percent": 79}], "energies_looked_at_eV": [-1.1, 5.6]}, "LAK, a meta-GGA made for gaps and bonding": {"k_mesh": "3×3×3, through Γ", "spin": "It was run without spin.", "outcome": "Each dopant gives 1 free electron to the host's conduction band, or 5.9×10²⁰ cm⁻³.", "undoped_gap_eV": 1.463, "gap_change_eV": 0.041, "conduction_edge": {"shift_eV": 0.033, "weight_kept_percent": 97, "on_the_dopant_percent": 0.5}, "valence_edge": {"shift_eV": -0.007, "weight_kept_percent": 95, "on_the_dopant_percent": 0.0, "split_between": [{"shift_eV": -0.252, "weight_percent": 11}, {"shift_eV": 0.024, "weight_percent": 84}]}, "free_electrons": {"with_the_dopant": {"fermi_level_above_the_conduction_edge_eV": 0.817, "fermi_level_above_the_valence_edge_eV": 2.321, "absorption_edge's_rise_eV": 0.944, "optical_mass_in_electron_masses": 0.402, "unscreened_plasma_energy_eV": 1.42}, "undoped_in_a_uniform_background": {"gap_change_eV": -0.004, "fermi_level_above_the_conduction_edge_eV": 0.836, "absorption_edge's_rise_eV": 0.918, "optical_mass_in_electron_masses": 0.398, "unscreened_plasma_energy_eV": 1.43}, "undoped_with_rigid_bands": {"fermi_level_above_the_conduction_edge_eV": 0.835, "absorption_edge's_rise_eV": 0.921, "optical_mass_in_electron_masses": 0.398, "optical_mass_by_axis": {"across c": 0.403, "along c": 0.388}, "unscreened_plasma_energy_eV": 1.43, "states_at_the_fermi_level_per_eV_cm3": 1.4e+21}}, "band_at_the_fermi_surface": {"slope_over_the_undoped_band's": 0.99, "with_only_the_seven_nearest_put_down_to_the_array": 0.99, "with_the_array's_own_slowing": 0.99, "weight_kept_percent": 97, "on_the_dopant_percent": 0.6, "mostly_in_its_shell": "f", "on_the_replaced_atom_when_undoped_percent": 0.7}, "scattering_potential_for_electrons_eV_ang3": 51.0}, "no_result": {"HSE06": "It wasn't run in this cell."}, "agreement": "The methods agree on the number of free carriers. At the undoped lattice the gap widens in r²SCAN, TASK and LAK. Against the rigid bands', the optical mass changes by no more than 8% in r²SCAN, TASK and LAK."}, "run_times": ["PBEsol relaxation of a doped cell in VASP, 6 runs (72 atoms): 468 to 1,446 s each on 8 vCPUs (AMD EPYC).", "r²SCAN relaxation of a doped cell in VASP, 3 runs (72 to 144 atoms): 1,704 to 9,332 s each on 32 vCPUs (AMD EPYC, Intel Xeon).", "r²SCAN bands of the doped cell in VASP (144 atoms): 3,502 s on 32 vCPUs (Intel Xeon).", "r²SCAN bands of the undoped cell in VASP (144 atoms): 1,694 s on 32 vCPUs (AMD EPYC).", "r²SCAN bands of the undoped cell with carriers in a uniform background in VASP (144 atoms): 1,873 s on 32 vCPUs (Intel Xeon).", "TASK bands of the doped cell in VASP (144 atoms): 4,153 s on 32 vCPUs (AMD EPYC).", "TASK bands of the undoped cell in VASP (144 atoms): 2,910 s on 32 vCPUs (Intel Xeon).", "TASK bands of the undoped cell with carriers in a uniform background in VASP (144 atoms): 2,340 s on 32 vCPUs (AMD EPYC).", "LAK bands of the doped cell in VASP (144 atoms): 2,781 s on 32 vCPUs (AMD EPYC).", "LAK bands of the undoped cell in VASP (144 atoms): 3,335 s on 32 vCPUs (AMD EPYC).", "LAK bands of the undoped cell with carriers in a uniform background in VASP (144 atoms): 2,055 s on 32 vCPUs (AMD EPYC).", "r²SCAN stress of the doped cell in VASP (144 atoms): 4,169 s on 32 vCPUs (Intel Xeon).", "r²SCAN stress of the undoped cell in VASP (144 atoms): 1,878 s on 32 vCPUs (Intel Xeon)."]}